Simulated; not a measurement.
{"material": "amorphous Sn₄₉Zn₃₂In₁₉ oxide", "family": "amorphous oxide semiconductors", "design": {"base": "Sn", "second": "Zn", "second_percent": 32, "third": "In", "third_percent": 19, "fourth": null, "fourth_percent": 0}, "nominal_atomic_percent": {"In": 7.35, "O": 61.32, "Sn": 18.96, "Zn": 12.38}, "method": "One cell of this glass, which learned potentials quenched from the melt and DFT then relaxed. One cell's values scatter about the glass's. Springs kept the hot anions from pairing. So fast a quench leaves more disorder than a real glass has, and the composition may really crystallise or unmix. VASP then calculated the cells in r²SCAN+rVV10 at one k-point, without spin. A cell counts as relaxed if no force is over 0.15 eV/Å. A learned potential proposes how the ions follow a strain or a field, and directions in which it slides are pinned. That can leave one cell's modulus a fifth too high. The moduli are Voigt's averages, an upper bound. Neighbours are counted within 1.32 times the cation's usual distance to its three nearest anions, and their means are over the cations. The mean bond length averages each kind of bond's median. The formation energy is from the elements' crystals and molecules, whose runs had their own cutoff and k-meshes, with no correction. The electrons' responses are plain r²SCAN's. ε∞ is from our DFT code, by perturbation theory on a 3×3×3 mesh, with the cells as VASP had relaxed them. The ions' part of κ is VASP's, with Born charges from a finite field at one k-point. The spectrum is VASP's, of independent electrons on a 3×3×3 mesh, with the empty bands raised by HSE06's shift. Tauc's line is fitted where α is 30,000 to 200,000 per cm, and no gap is given where it ends well below the cells' lowest transitions. The index is at 633 nm, from our DFT code's ε∞, with that spectrum's dispersion.", "check_against_measurements": {"summary": "Against measurements on dense films and bulk glasses of oxides and oxynitrides, this method's mean error, and its root-mean-square error in a change, were: density 1% low and 5% (45 cases); Young's modulus 18% low and 21% (29 cases); index 1% high and 3% (34 cases); dielectric constant κ 3% low and 37% (76 cases); Tauc gap 13% low and 23% (31 cases, and 1 with no value). Over amorphous materials of all sorts, they were 1% high and 2% for 50 bond lengths, and 1% high and 13% for 53 coordination numbers. No formation energy or thermal conductivity was compared. Those cases had ε∞ from VASP's finite field at one k-point, so the index and κ with our DFT code's ε∞ haven't been compared with measurements.", "properties": {"density": {"bar": "met", "least_change_taken_as_resolved": "12%"}, "Young's modulus": {"bar": "missed, with an error in a change of 21% (23% among films), against a bar of 11% and 64% for predicting no change", "least_change_taken_as_resolved": "26%"}, "refractive index": {"bar": "missed, with an error in a change of 4.1% among films, against a bar of 3.5% and 19% for predicting no change", "least_change_taken_as_resolved": "7%"}, "dielectric constant κ": {"bar": "missed, with an error in a change of 37% (45% among films), against a bar of 15% and 90% for predicting no change", "least_change_taken_as_resolved": "57%"}, "mean bond length": {"bar": "missed, with an error in a change of 2.7% among films, against a bar of 2% and 22% for predicting no change", "least_change_taken_as_resolved": "4%"}, "mean coordination number": {"bar": "missed, with an error in a change of 13% (15% among films), against a bar of 10% and 69% for predicting no change", "least_change_taken_as_resolved": "17%"}}}, "atoms_in_the_cell": {"In": 8, "O": 63, "Sn": 19, "Zn": 13}, "density_g_per_cm3": 6.287, "youngs_modulus_gpa": 111.081, "mean_coordination": 5.4, "mean_bond_length_angstrom": 2.07, "formation_energy_ev_per_atom": -1.706, "static_dielectric_constant": 15.066, "refractive_index": 2.131, "bulk_modulus_gpa": 97.946, "shear_modulus_gpa": 42.365, "electronic_dielectric_constant": 4.283, "hse06_gap_between_levels_at_gamma_ev": 2.2, "failures": [], "structure_from_the_learned_potential": {"cubic_cell_side_angstrom": 11.043, "positions_angstrom": {"In": [[6.317, 0.875, 4.531], [0.48, 0.989, 3.29], [4.102, 7.636, 9.107], [5.675, 4.196, 4.109], [1.79, 1.802, 0.154], [10.621, 3.118, 9.145], [8.872, 6.474, 5.547], [8.265, 3.548, 6.635]], "O": [[5.703, 1.11, 9.447], [7.232, 0.681, 0.655], [8.873, 8.225, 3.153], [7.022, 6.054, 4.447], [2.021, 2.007, 2.249], [4.786, 10.318, 4.485], [3.344, 0.264, 7.501], [8.973, 1.429, 9.502], [10.25, 0.298, 1.656], [2.426, 8.743, 8.235], [1.447, 4.473, 4.493], [1.444, 7.05, 3.97], [8.011, 10.92, 3.992], [10.285, 8.078, 5.649], [1.39, 1.503, 9.048], [3.012, 3.596, 0.071], [8.44, 2.865, 1.671], [1.923, 9.518, 5.598], [2.325, 10.913, 3.504], [0.694, 4.845, 9.83], [3.869, 1.036, 0.269], [6.116, 3.37, 10.906], [6.582, 9.531, 9.749], [9.364, 5.499, 3.203], [0.697, 8.749, 1.82], [1.654, 1.634, 5.72], [10.986, 7.155, 8.222], [6.482, 4.957, 2.124], [1.521, 10.528, 10.827], [4.145, 6.375, 0.273], [7.368, 3.04, 4.716], [6.398, 7.941, 1.933], [8.808, 10.181, 7.01], [5.86, 5.578, 9.227], [0.109, 9.981, 8.193], [6.647, 2.822, 7.622], [1.121, 3.867, 7.404], [3.861, 4.845, 3.36], [10.726, 10.061, 3.889], [5.516, 7.925, 7.606], [5.12, 10.437, 1.852], [7.585, 6.363, 0.035], [9.342, 8.93, 0.097], [7.58, 5.62, 6.985], [1.733, 7.334, 10.567], [4.033, 2.915, 8.24], [5.349, 2.128, 3.012], [10.858, 2.467, 0.092], [4.417, 7.517, 4.518], [8.333, 7.857, 8.755], [3.148, 8.554, 2.341], [8.727, 4.152, 9.056], [4.615, 5.203, 5.952], [1.945, 6.652, 6.488], [9.881, 4.679, 5.859], [3.995, 9.299, 10.441], [4.587, 1.683, 5.607], [6.271, 10.895, 6.795], [3.206, 5.73, 8.853], [10.379, 2.451, 4.099], [1.345, 5.137, 1.724], [10.036, 2.284, 7.117], [7.514, 8.29, 5.804]], "Sn": [[2.272, 5.445, 0.027], [1.559, 8.981, 3.656], [7.824, 5.923, 8.939], [1.961, 10.589, 8.863], [9.139, 1.457, 0.482], [5.505, 10.79, 10.933], [9.881, 9.423, 1.932], [8.949, 9.566, 5.053], [0.29, 3.262, 5.651], [3.148, 0.188, 5.405], [4.997, 8.844, 3.088], [1.337, 5.705, 8.161], [5.802, 5.314, 0.263], [5.235, 1.375, 7.527], [7.059, 9.243, 7.677], [0.861, 8.397, 6.892], [2.999, 5.973, 4.812], [2.356, 8.868, 0.547], [7.692, 6.534, 2.608]], "Zn": [[8.892, 3.511, 3.398], [5.815, 6.967, 5.859], [6.572, 2.373, 1.569], [4.721, 4.702, 7.828], [10.152, 8.498, 9.406], [2.372, 3.818, 2.721], [3.865, 0.972, 2.291], [7.295, 2.556, 9.459], [4.416, 2.627, 10.202], [7.512, 8.315, 10.876], [0.243, 5.743, 3.138], [9.757, 0.49, 7.898], [2.355, 2.321, 7.527]]}}, "structure_relaxed_by_dft": {"cubic_cell_side_angstrom": 10.995, "positions_angstrom": {"In": [[6.312, 0.876, 4.501], [0.502, 0.985, 3.31], [4.13, 7.591, 9.059], [5.636, 4.164, 4.097], [1.766, 1.793, 0.161], [10.575, 3.106, 9.108], [8.833, 6.449, 5.509], [8.224, 3.539, 6.612]], "O": [[5.713, 1.104, 9.389], [7.2, 0.668, 0.66], [8.835, 8.162, 3.136], [6.992, 6.015, 4.41], [2.009, 1.994, 2.245], [4.799, 10.266, 4.47], [3.353, 0.241, 7.478], [8.944, 1.422, 9.461], [10.217, 0.314, 1.665], [2.434, 8.663, 8.196], [1.458, 4.431, 4.468], [1.43, 7.003, 3.963], [7.974, 10.83, 3.924], [10.259, 8.037, 5.618], [1.378, 1.466, 9.016], [2.995, 3.605, 0.112], [8.381, 2.889, 1.636], [1.941, 9.459, 5.581], [2.345, 10.84, 3.473], [0.664, 4.827, 9.782], [3.84, 1.036, 0.244], [6.068, 3.39, 10.826], [6.515, 9.452, 9.702], [9.32, 5.451, 3.18], [0.674, 8.703, 1.829], [1.621, 1.578, 5.671], [10.918, 7.09, 8.169], [6.423, 4.915, 2.114], [1.48, 10.479, 10.817], [4.098, 6.412, 0.275], [7.331, 2.993, 4.706], [6.377, 7.892, 1.893], [8.795, 10.158, 6.975], [5.823, 5.644, 9.193], [0.142, 9.921, 8.181], [6.561, 2.897, 7.593], [1.137, 3.835, 7.365], [3.851, 4.846, 3.311], [10.69, 10.027, 3.903], [5.483, 7.933, 7.534], [5.086, 10.368, 1.824], [7.579, 6.319, 0.07], [9.298, 8.91, 0.101], [7.535, 5.614, 6.956], [1.625, 7.316, 10.526], [3.984, 2.901, 8.211], [5.313, 2.12, 2.995], [10.805, 2.48, 0.107], [4.385, 7.484, 4.503], [8.316, 7.846, 8.716], [3.138, 8.482, 2.332], [8.69, 4.144, 9.01], [4.596, 5.152, 5.919], [1.96, 6.614, 6.459], [9.847, 4.669, 5.848], [3.918, 9.303, 10.339], [4.55, 1.692, 5.569], [6.288, 10.895, 6.748], [3.187, 5.694, 8.848], [10.32, 2.435, 4.082], [1.315, 5.134, 1.712], [9.991, 2.277, 7.088], [7.487, 8.267, 5.764]], "Sn": [[2.233, 5.442, 0.015], [1.549, 8.924, 3.649], [7.807, 5.923, 8.907], [2.007, 10.503, 8.872], [9.098, 1.458, 0.493], [5.471, 10.745, 10.871], [9.82, 9.398, 1.94], [8.928, 9.525, 5.035], [0.289, 3.246, 5.624], [3.15, 0.162, 5.38], [4.986, 8.791, 3.071], [1.341, 5.667, 8.114], [5.744, 5.324, 0.269], [5.21, 1.392, 7.486], [7.042, 9.218, 7.634], [0.862, 8.351, 6.871], [2.987, 5.934, 4.784], [2.328, 8.813, 0.556], [7.67, 6.474, 2.563]], "Zn": [[8.841, 3.48, 3.378], [5.794, 6.928, 5.835], [6.511, 2.398, 1.535], [4.747, 4.656, 7.793], [10.151, 8.427, 9.407], [2.373, 3.807, 2.671], [3.839, 0.956, 2.28], [7.268, 2.553, 9.412], [4.372, 2.63, 10.149], [7.463, 8.291, 10.879], [0.224, 5.713, 3.134], [9.788, 0.478, 7.887], [2.328, 2.265, 7.487]]}}, "run_times": ["r²SCAN response to a field in our DFT code, 4 runs (98 to 103 atoms): 27 to 36 s each on one H100."]}